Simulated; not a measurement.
{"fragment": "SiH3SiH2", "formula": "Si2H5", "covered_by": "CO*, 6 in the cell, or 5.7 a nm²", "face": "δ-Ni₂Si(100)", "about": "Part of a network of reactions for the thermal atomic layer deposition of Ni2Si on itself. The slab was cut from the crystal at rev-vdW-DF2's lattice (a = 5.016, b = 3.715, c = 7.040 Å), and is 6.9 Å thick, with its lowest 44% of atoms held and Ni outermost. In rev-vdW-DF2 it had the lowest surface energy, by only 1 to 3%, of 57 endings of 9 low-index faces that aren't polar, each in its smallest cell, at chemical potentials midway between those of the film's equilibria with its two neighbouring solids. In rev-vdW-DF2's tests of this slab with Cl, CO and an adatom, a finer k-mesh than the energies' moved an energy of adsorption by up to 0.007 eV (0.5%), a wider cell (where the site was the same) by 0.009 eV (0.7%), and more held layers by 0.07 eV (5.0%), where the percentages are of those energies' mean size. The film is taken to be this form of the crystal, though it may grow in another, or be amorphous.", "method": "Plane-wave PAW DFT in our DFT code. rev-vdW-DF2 made the structures and vibrations, from starts that learned potentials proposed, and r²SCAN+rVV10, optB88-vdW and RPBE are single points on those structures. optB88-vdW is close kin to rev-vdW-DF2, so their agreement shows little. RPBE has no dispersion, so it binds large fragments too weakly, to the slab and to each other. A star marks what is adsorbed. Energies are electronic, with no zero-point energy unless they say so. PET-MAD ran with D3 dispersion. The slab is Ni48Si24, with its lowest 32 atoms held, in a cell of 1.05 nm² by 22.5 Å, with a dipole correction. Its k-mesh is 2×2 shifted for structures and 3×3 for energies, which are extrapolated from a Gaussian smearing of 0.2 eV. Each energy had a search for lower electronic states. rev-vdW-DF2's also tested for a magnet, and the other methods have spin only where it found one. In a bond or a structure the slab's atoms are marked (s) and the layer's (l), and z is from the slab's highest atom under the layer alone. Atoms count as bonded within 1.22 times the sum of their covalent radii plus 0.1 Å, and hollows of different stacking aren't told apart. Wavenumbers are with the slab held still, so by the reduced mass the stretch of a bond to one of its atoms is too low, by up to about half where that atom is much the lighter. The layer is held still too, so the stretch of a heavy atom's bond to one of its light atoms can be several times too low. The layer's copies are spectators, and whatever the equation names is added to them. Every structure has that same count, which stay whole on the slab but are arranged anew, and its energy is taken against the layer alone, as its own search arranged it, which needn't be the lowest way. What is added can squeeze the spectators into the rest of a small cell, which can cost more than on a wide face at this coverage. Only a metal atom that is added, bare or in a complex, may bond to spectators, and not if one of its ligands is their like. Any other bond to one counts as another species, and so as another step. Whether such a layer would form, or last at a process's temperature, isn't tested here.", "the_layer_alone_in_rev-vdW-DF2": {"copies_by_their_bonds": {"C to 1 Ni": 6}}, "known_errors": ["Against 9 binding energies of H, O and small molecules on Ru, Rh and Ir, derived from measurements, the mean absolute error was 0.33 eV (29% of the mean size) in rev-vdW-DF2, 0.49 (43%) in r²SCAN+rVV10, 0.33 (29%) in optB88-vdW and 0.29 (25%) in RPBE. In rev-vdW-DF2, all of them were too strong. RPBE's error is mostly that of NH₃ and two alkanes, which it binds too weakly or not at all. In rev-vdW-DF2, 7 differences between them of over 0.2 eV (0.61 on average) were 25% off, and 100% had the right sign. So rev-vdW-DF2 missed our pass mark (0.2 eV and 25%, with differences under 50% off and 85% right in sign). Trends between faces are barely tested. No measured case had a halogen, a precursor or a large ligand, or was on Mo or a compound.", "That check is of clean faces. Among spectators only two values were checked, water's binding among O on Ru and CO's barrier to burning among O on Rh (with 0.44 of a layer, against the measured 0.5), and the mean absolute error was 0.18 eV (20% of the mean size) in rev-vdW-DF2, 0.33 (37%) in r²SCAN+rVV10, 0.18 (21%) in optB88-vdW and 0.27 (30%) in RPBE. These are too few for a pass.", "A lower arrangement may exist. A fragment that is no step's reactant has seldom had such a start.", "Of 161 random states and tops on covered faces, a search twice as long from another seed found one lower by over 0.1 eV for 29 (18%), by 1.12 eV at most, and only a higher one for 25. It found one for 1 of the 2 that had none.", "In 14 random cases with no spin in the narrower cells, VASP's r²SCAN+rVV10 gave the saddles' heights over their two ends within 0.008 eV of this program's on average (1.0% of their mean size), and 0.04 eV at worst."], "search": "The learned potential PET-MAD relaxed 64 starts, and then 32 changes to the lowest. One more had DFT's state on the clean face, held while the spectators settled. Some were set aside, as it broke up (8 starts); it bonded to a spectator (8 starts). Another learned potential relaxed the lowest again. DFT relaxed 3 of the proposed structures.", "reaction": "2 SiH4(g) → SiH3SiH2* + 1.5 H2(g)", "its_energy_eV": {"covered": {"rev-vdW-DF2": -1.46, "r²SCAN+rVV10": -1.65, "optB88-vdW": -1.4, "RPBE": -0.27, "range": "1.38 eV, 115% of their mean size (0.25 eV without RPBE)", "signs": "agree"}, "clean": {"rev-vdW-DF2": -2.75, "r²SCAN+rVV10": -3.12, "optB88-vdW": -2.46, "RPBE": -1.85}}, "rise_from_the_clean_face_eV": {"rev-vdW-DF2": 1.29, "r²SCAN+rVV10": 1.47, "optB88-vdW": 1.06, "RPBE": 1.58, "range": "0.52 eV, 39% of their mean size (0.41 eV without RPBE)", "signs": "agree"}, "in_rev-vdW-DF2": {"bonded": "Si to 2 Ni; Si to 1 Ni", "bonded_on_the_clean_face": "Si to 3 Ni and 1 Si; H to 1 Ni (×2); Si to 2 Ni", "bonds_to_the_slab_Å": {"Si1–Ni(s)": [2.26, 2.29], "Si4–Ni(s)": [2.3]}, "own_bonds_Å": {"Si1–H2": 1.5, "Si1–H3": 1.5, "Si1–Si4": 2.66, "Si4–H5": 1.52, "Si4–H6": 1.49, "Si4–H7": 1.49}, "bader_charge_e": 0.49, "bader_charges_e": {"Si1": 1.64, "H2": -0.63, "H3": -0.63, "Si4": 1.98, "H5": -0.62, "H6": -0.63, "H7": -0.63}, "work_function_eV": {"the_layer_alone": 5.7, "with_it": 5.58}, "wavenumbers_cm-1": "87 118 121 212 247 247 320 402 477 514 589 636 851 906 912 927 2005 2126 2138 2144 2162", "to_the_nearest_spectators_Å": ["H3–C(l) 2.90", "H2–C(l) 2.91", "Si4–C(l) 3.62"], "structure_Å": "Si1 0.00 0.00 1.50; H2 1.13 -0.56 2.31; H3 -0.62 1.10 2.30; Si4 -1.78 -1.88 2.12; H5 -1.13 -1.17 3.29; H6 -3.24 -1.64 2.33; H7 -1.45 -3.32 2.34; Ni(s) 0.55 0.57 -0.65; Ni(s) -1.16 -1.23 0.00; C(l) -1.99 3.48 1.35; C(l) 3.58 -1.80 1.35; C(l) -4.22 -4.46 1.40"}, "run_times": ["a search for a fragment's layers with the learned potential PET-MAD (112 atoms): 4,357 s on 16 vCPUs (AMD EPYC).", "anneals by molecular dynamics, and relaxations with a learned potential, and not DFT (84 atoms): 110 s on one shared H100.", "relaxations with a learned potential, and not DFT, 2 runs (84 to 91 atoms): 2 s each on one shared H100.", "rev-vdW-DF2 relaxation of a slab in our DFT code, 8 runs (84 to 91 atoms): 79 to 278 s each on 16 vCPUs (AMD EPYC, Intel Xeon).", "rev-vdW-DF2 single point on a slab in our DFT code, with a search for lower electronic states, 3 runs (84 to 91 atoms): 34 to 721 s each on 16 vCPUs (AMD EPYC, Intel Xeon).", "a search for a fragment's poses with the learned potential PET-MAD (79 atoms): 188 s on 16 vCPUs (AMD EPYC).", "a search for a fragment's poses among spectators with the learned potential PET-MAD (91 atoms): 777 s on 16 vCPUs (Intel Xeon).", "a search for spectators' places around a held fragment with the learned potential PET-MAD (91 atoms): 288 s on 16 vCPUs (Intel Xeon).", "r²SCAN+rVV10 single point on a slab in our DFT code, with a search for lower electronic states, 2 runs (84 to 91 atoms): 207 to 208 s each on 16 vCPUs (AMD EPYC).", "optB88-vdW single point on a slab in our DFT code, with a search for lower electronic states, 2 runs (84 to 91 atoms): 50 to 62 s each on 16 vCPUs (AMD EPYC).", "RPBE single point on a slab in our DFT code, with a search for lower electronic states, 2 runs (84 to 91 atoms): 35 to 42 s each on 16 vCPUs (AMD EPYC).", "rev-vdW-DF2 force constants of an adsorbate by finite differences in our DFT code, 2 runs (91 atoms): 288 to 416 s each on 16 vCPUs (Intel Xeon)."]}